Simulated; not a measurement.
{"formula": "Pd3CrTe8", "space_group": "C2/m", "property": "band gap", "method": {"name": "HSE06, without phonons or spin–orbit coupling", "program": "dft", "known_error": "In our tests HSE06 left no gap in two magnets that are measured to have one of about 1 eV or more."}, "notes": ["The calculation keeps the crystal's symmetry, so it could miss a gap that needs orbitals or charges to order, or atoms to pair.", "The remaining notes are on the crystal's structure and ground state.", "r²SCAN+rVV10 can give a metal moments that are too large, or that the real one lacks, and can choose the wrong order."], "values": {"band_gap_eV": 0.0}, "structure": {"cell": {"a": 10.67, "b": 8.068, "c": 8.751, "beta": 127.24}, "sites": [["Pd", "2a", 0, 0, 0], ["Pd", "4f", 0.25, 0.25, 0.5], ["Cr", "2b", 0, 0.5, 0], ["Te", "4i", 0.0398, 0, 0.336], ["Te", "4i", 0.4583, 0, 0.6647], ["Te", "8j", 0.2142, 0.2503, 0.1621]], "relaxed_in": "r²SCAN+rVV10", "starting_structure": "a calculated one from the Alexandria database"}, "ground_state": {"method": "r²SCAN+rVV10", "program": "dft", "energy_above_hull_meV_per_atom": 12, "band_gap_eV": 0.0, "band_gap_with_spin_orbit_eV": 0.0, "magnetic_order": "antiferromagnetic"}, "run_times": {"this_property": ["HSE06 single point with band energies, 2 runs (24 atoms, 24 k-points, bands at 10 k-points, spin-polarised): 2.9 min each on 32 vCPUs (AMD EPYC).", "PBEsol+U single point, 6 runs (24 atoms, 6 k-points, spin-polarised): 20 to 25 s each on 4 vCPUs (AMD EPYC), summing to 2.2 min.", "PBEsol+U search for the lowest filling of the orbitals (24 atoms, 6 k-points, spin-polarised, light settings): 27 s on 4 vCPUs (AMD EPYC).", "Together these used 3.2 vCPU-hours."]}}